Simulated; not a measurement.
{"formula": "CaIn2F8", "space_group": "C2/m", "property": "relaxed structure and formation energy", "method": {"name": "r²SCAN", "program": "dft", "known_error": "On oxides and halides in our tests, it missed measured formation enthalpies by 0.07 eV per atom and volumes by 1% on average. Its competing phases and elements may have used any of our builds. Put on one zero, their energies agreed within 0.13 meV per atom in nine of ten, but about one magnetic run in fifty ended in another state."}, "notes": ["A learned potential took the relaxation's first steps, and DFT finished it. No distortion of lower symmetry was looked for, except any that an order of spins or orbitals brings, so the crystal may be unstable against one.", "The hull is built from a list of measured and predicted phases of these elements, in the same method. Most of those were relaxed by a learned potential and then loosely by DFT, which in a few left the potential's cell as it was.", "A label such as F1 counts that element's sites, in the structure's order.", "The formation energy is relative to fcc Ca, tetragonal In and F₂ molecules.", "The gap of a halide in r²SCAN is typically 25 to 35% too narrow, by our tests."], "caution": "Some of these results are doubtful; see the notes after them.", "structure": {"cell": {"a": 6.583, "b": 9.733, "c": 4.075, "beta": 102.3}, "sites": [["Ca", "2a", 0, 0, 0], ["In", "4h", 0, 0.3213, 0.5], ["F", "4g", 0, 0.2434, 0], ["F", "4i", 0.3771, 0, 0.202], ["F", "8j", 0.1911, 0.1337, 0.5791]], "relaxed_in": "r²SCAN", "before_relaxation": {"source": "a calculated one from the Alexandria database", "space_group": "C2/m", "cell": {"a": 6.679, "b": 9.891, "c": 4.15, "beta": 101.86}, "sites": [["Ca", "2a", 0, 0, 0], ["In", "4h", 0, 0.3206, 0.5], ["F", "4g", 0, 0.242, 0], ["F", "4i", 0.3777, 0, 0.2039], ["F", "8j", 0.1912, 0.1338, 0.5785]]}}, "values": {"formation_energy_eV_per_atom": -3.166, "energy_above_hull_meV_per_atom": 31, "cohesive_energy_eV_per_atom": 4.43, "band_gap_eV": 4.99, "gap_is_direct": false, "least_direct_gap_eV": 5.02, "density_g_per_cm3": 5.49, "volume_Å3_per_atom": 11.6, "magnetic_order": "none", "dimensions_of_bonding": 3, "is_polar": false, "nearest_neighbours_Å": {"In–F": 2.17, "Ca–F": 2.37}, "neighbours": {"Ca": "12 F at 2.37 to 2.75 Å [CaF₁₂ cuboctahedron]", "In": "8 F (4 at 2.17, 2 at 2.18 and 2 at 2.20 Å) [InF₈ square antiprism]", "F1": "2 In at 2.17 Å and 1 Ca at 2.37 Å", "F2": "2 In at 2.18 Å (106° apart) and 1 Ca at 2.44 Å", "F3": "2 In at 2.17 and 2.20 Å (110° apart) and 2 Ca at 2.67 and 2.75 Å"}, "shortest_distances_of_other_pairs_Å": {"In–In": 3.48, "Ca–In": 3.73}, "lowest_mixture_of_other_formulas": [{"formula": "InF3", "space_group": "R-3c", "share_of_atoms": 0.727, "formation_energy_eV_per_atom": -2.804, "structure_is_from": "the Materials Project"}, {"formula": "CaF2", "space_group": "Fm-3m", "share_of_atoms": 0.273, "formation_energy_eV_per_atom": -4.245, "structure_is_from": "the Materials Project"}], "energy_above_that_mixture_meV_per_atom": 31}, "notes_on_the_results": {"notes": ["In a separate calculation of its elastic constants at 0 K, a strain lowered the structure's energy, so it came out mechanically unstable. These values are for it undistorted.", "Through its 12 F, Ca shares faces with 2 Ca and 4 In, edges with 4 In, and corners with 4 In. Through its 8 F, In shares faces with 2 Ca, edges with 2 Ca and 3 In, and corners with 2 Ca and 2 In.", "Another structure of this formula, one from Alexandria in space group C2/m too, lies 2 meV per atom above the crystal, which counts as a tie, and its volume is about 25% larger.", "No moments survive from a start with parallel spins.", "The band gap is indirect, from the zone-boundary point k = (0, 1, 0.5) to Γ. The least direct gap lies at Γ. Here k is in the reciprocal axes of the conventional cell."]}, "run_times": {"relaxation_and_ground_state": ["The learned potential PET-MAD, first guess at the structure, which DFT may not use (11 atoms): 12 s on 4 vCPUs (AMD EPYC).", "r²SCAN single point, 2 runs (11 atoms): 12 s (80 k-points, spin-polarised) and 12 s (324 k-points) on 4 vCPUs (Intel Xeon).", "r²SCAN relaxation (11 atoms, 80 k-points, 5 steps): 12 s on 4 vCPUs (Intel Xeon).", "r²SCAN single point with band energies (11 atoms, 80 k-points, bands at 165 k-points): 8 s on 16 vCPUs (AMD EPYC).", "r²SCAN single point with band energies (11 atoms, 80 k-points, bands at 27 k-points): 12 s on 4 vCPUs (Intel Xeon).", "Together these used 6.1 vCPU-minutes."]}}